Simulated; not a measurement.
{"property": "capture of carriers at a defect's level", "host": "monoclinic HfO₂", "formula": "HfO2", "space_group": "P2_1/c", "defect": "S on a site of O next to Ti on a site of Hf", "symbol": "S_O–Ti_Hf", "level": "(+3/+2)", "lies_on": "site 2 of O's 2 kinds (3 Hf at a mean 2.08 Å in the crystal)", "series": ["Capture at the levels of S_O–Ti_Hf in monoclinic HfO₂", "Capture at the (+3/+2) level of S_O in monoclinic HfO₂, alone and with a neighbouring defect", "Capture at the (+3/+2) level of Ti_Hf in monoclinic HfO₂, alone and with a neighbouring defect"], "method": "Every value is calculated by DFT, and not measured, in our plane-wave PAW DFT code. Each is under its method's name: the screened hybrid HSE06; DD-r²SCAN, which is r²SCAN with a share of 1/ε∞ = 0.22 of unscreened exact exchange; the middle-range hybrid HISS; or plain r²SCAN, whose gap is too narrow. The cell has 144 sites, on r²SCAN's lattice, with one mean-value k-point and smooth cutoffs centred on 510 eV (HSE06 and HISS) and 540 eV (DD-r²SCAN and r²SCAN). Each charge's start came from a search of many sites, shapes and spins in r²SCAN and HSE06, on an earlier build. HSE06 relaxed those starts. To find two states that a downhill path joins, one charge's structure is then given the other charge and relaxed. Each method relaxed both states at those spins, and followed each along the line through the minima, with closed shells kept unpolarised. Lower electronic states were searched for at both minima's structures, and not at the other points. The points take a looser SCF tolerance than the default, which moved a test's energy by under 0.2 meV. Where the carrier leaves its orbital on the defect, the difference of the two curves is extended as a straight line. Levels have Kumagai and Oba's correction (Phys. Rev. B 89, 195205), and count from that method's own band edges. The ions beyond the cell are added, as a second vibration that a point charge displaces, to the relaxation energies, Huang–Rhys factors, light, barriers and cross-sections. Cross-sections follow Alkauskas, Yan and Van de Walle (Phys. Rev. B 90, 075202), on each method's anharmonic curves. All take HSE06's electron–phonon coupling with the bands within 26 meV of the edge, uncorrected for the cell's charge, and a point charge's Sommerfeld factor at HSE06's harmonic mean mass. That analysis is by our own code. There is no spin–orbit coupling, dispersion term, vibrational entropy or narrowing of the gap by vibrations.", "lab_check": {"result": "This kind missed most of the marks that were set before it was compared with measurements. Only its levels passed. The figures are HSE06's, mostly for Si, Ge and GaN, and no gate oxide or silicon nitride was checked.", "levels": "Passed in HSE06 and DD-r²SCAN, and missed in the other two. 55 of 57 were found, and missed by 0.13 eV on average (10% of the gap), and by up to 0.67. DD-r²SCAN's missed by 0.13, HISS's by 0.18 and r²SCAN's by 0.28. Differences within a host missed by 0.14 eV, which is 90% of their mean size, though those over 0.2 eV had the right sign in 93% of pairs. The only three in oxides (Ga₂O₃ and ZnO) were all about 0.4 eV too shallow (34 to 71% of their depth). HSE06's gaps of GaN and AlN are 8% too narrow, and the other hybrids' 5 to 16% too wide. Oxides' gaps may be further off.", "relaxation_energies": "Missed. 20 were too large by 0.17 eV on average (53% of the measured mean), as an offset and not a factor, and the other hybrids' were larger still. In GaN about 0.07 eV of that comes from how the measured ones are defined. Changes within a host were good to 28%, and those over 0.1 eV had the right sign in 96% of pairs. Ten phonon energies were 37% too low, largely as they leave out the ions beyond the cell.", "light": "Missed. All 16 energies were too low, by 0.45 eV on average (17%; DD-r²SCAN's missed by 12% and HISS's by 11%) and by up to 1.3 in ZnO, though changes over 0.2 eV within a host all had the right sign. Ten widths in GaN were within 11% on average, but their order was unreliable.", "cross_sections": "Missed badly. 30 of 44 got a value. The 16 that release under three times their relaxation energy were off by a median factor of 10, and by up to 10⁵. The other 14 were off by a median factor of about 6,000, and by up to 10¹⁰ or more, nearly all too low, as were all 7 at attractive centres.", "barriers": "Missed. The cross-sections' own had a value for only 11, which missed by 0.02 eV on average, or as much as their size. Of the 16 classical barriers on the curves, 8 were under 0.1 eV, and the rest were 0.12 to 2.3 eV. So a high barrier or a small cross-section here doesn't show that the real capture is slow."}, "known_error": "A random sample, of 69 levels of 25 defects, was repeated in HSE06 in a cell about twice as large, at one k-point. In gaps over 2 eV the levels moved by 0.3% of the gap on average, the relaxation energies by 1.5% of their mean and the barriers by 5% of theirs. In narrower gaps those were 1.3%, 7% and 27%, the last mostly in a few cases. Cross-sections typically moved under twofold, but at worst by over 10⁵ (in Ge). By the later, fuller set of those repeats, about one in nine distances between the minima, and one in seven Huang–Rhys factors, moved by 10% or more. Searching 26 crossings in all coordinates changed their barriers by about 20% of their mean, and lowered 5 by over 0.1 eV. In a small cell, VASP's HSE06 repeated 172 sums of the two relaxation energies to 0.3% of their mean in the wider gaps, and to 0.5% in the narrower. In one more it ended in another electronic state, and was 55% higher. A barrier that rests on an extended curve is rough. Searching 61 defects again, with three times the random moves, found a lower state at 7 of their 183 stable charges (4%).", "definitions": "Q is the mass-weighted distance along the straight line from the higher charge's minimum (x = 0) to the lower's (x = 1). A charge's relaxation energy is its energy at the other's structure above its own minimum. Its phonon energy is from the cell's curvature along Q about that minimum, and its Huang–Rhys factor counts the phonons in its relaxation. A barrier on the curves is the least classical energy at which the two states meet, with the carrier at its band's edge. Tunnelling or a crossing off the line can make a real activation energy far lower, and a repulsive centre's field adds to it. Marcus's is (released − λ)²/4λ, for the mean relaxation energy λ, where the two are within twofold. A capture is inverted if it releases more than the final charge's relaxation energy. Light's energies are vertical ones, between the level and that band's edge. They're given where they lie in the gap and both charges keep the carrier on the defect, and don't show that it glows. A width is at half height, for a Gaussian. It takes one vibration along the line for all those in the cell, and so is narrower than they would give wherever soft and stiff ones both take part. A cross-section is for direct capture by many phonons alone, into one final structure, and is the coefficient over √(3kT/m), with the density-of-states mass. It leaves out capture through excited or hydrogen-like states, other vibrations, Auger capture and light, so a real one can be far larger. The carrier is taken to be in its band, though many oxides trap holes by themselves. A host's atom between the sites, with an empty site beside it, has sometimes just swung aside by about 1 Å, with its bonds whole. A small v is a vacancy.", "notes_with_values_in_HSE06_unless_they_name_another_method": ["In this host HSE06 traps a hole with no defect, about 0.11 eV from its band's edge. So a defect binds one only by as much as its level is deeper than that.", "Some of these results are doubtful; see the notes after them."], "band_gap_eV": {"HSE06": 5.72, "DD-r²SCAN": 6.58, "HISS": 6.58, "r²SCAN": 4.59}, "level_above_valence_band_eV": {"HSE06": 1.0, "DD-r²SCAN": 1.41, "HISS": 1.44, "r²SCAN": 0.36}, "distance_between_the_minima_u½Å": {"HSE06": 2.78, "DD-r²SCAN": 2.79, "HISS": 2.84, "r²SCAN": 2.62}, "longest_move_of_an_atom_Å": {"HSE06": 0.21, "DD-r²SCAN": 0.21, "HISS": 0.22, "r²SCAN": 0.19}, "part_of_each_relaxation_energy_from_ions_beyond_the_cell_eV": 0.28, "states": [{"charge": 3, "net_spin_μB": 1, "structure_in_HSE06": "One Ti lies 0.42 Å from a 7-fold site of Hf, with 6 O at 1.89 to 2.21 Å and 1 S at 2.39 Å. One S lies between the sites, with 1 O at 1.61 Å, 1 Ti at 2.39 Å and 3 Hf at 2.70 to 3.10 Å. A 3-fold site of O is empty, 2.38 Å from the Ti and 1.58 Å from the S. Those two atoms are 2.39 Å apart.", "relaxation_is_a_rough_one_from_an_extended_curve_in": "r²SCAN", "relaxation_energy_eV": {"HSE06": 1.0, "DD-r²SCAN": 1.04, "HISS": 1.12, "r²SCAN": 0.86}, "phonon_energy_meV": {"HSE06": 29, "DD-r²SCAN": 29, "HISS": 30, "r²SCAN": 28}, "Huang_Rhys_factor": {"HSE06": 28.0, "DD-r²SCAN": 29.0, "HISS": 31.0, "r²SCAN": 24.0}}, {"charge": 2, "net_spin_μB": 0, "structure_in_HSE06": "One Ti lies 0.36 Å from a 7-fold site of Hf, with 6 O at 1.92 to 2.19 Å and 1 S at 2.32 Å. One S lies between the sites, with 1 O at 1.66 Å, 1 Ti at 2.32 Å and 3 Hf at 2.71 to 3.01 Å. A 3-fold site of O is empty, 2.34 Å from the Ti and 1.38 Å from the S. Those two atoms are 2.32 Å apart.", "relaxation_energy_eV": {"HSE06": 1.13, "DD-r²SCAN": 1.16, "HISS": 1.24, "r²SCAN": 0.99}, "phonon_energy_meV": {"HSE06": 30, "DD-r²SCAN": 31, "HISS": 31, "r²SCAN": 29}, "Huang_Rhys_factor": {"HSE06": 32.0, "DD-r²SCAN": 32.0, "HISS": 34.0, "r²SCAN": 28.0}}], "electron_capture": {"reaction": "S_O–Ti_Hf(+3) + e⁻ → S_O–Ti_Hf(+2)", "centre": "attractive", "energy_released_eV": {"HSE06": 4.72, "DD-r²SCAN": 5.17, "HISS": 5.14, "r²SCAN": 4.22}, "barrier_on_the_curves_eV": {"HSE06": "over 2.5", "DD-r²SCAN": "over 2.5", "HISS": "over 2.5"}, "Marcus's_barrier_eV": {"HSE06": "over 2.5", "DD-r²SCAN": "over 2.5", "HISS": "over 2.5", "r²SCAN": "over 2.5"}, "emitted_light_eV": {"HSE06": 3.59, "DD-r²SCAN": 4.0, "HISS": 3.9, "r²SCAN": 3.23}, "its_width_at_0_K_eV": {"HSE06": 0.53, "DD-r²SCAN": 0.54, "HISS": 0.55, "r²SCAN": 0.51}, "absorbed_light_that_frees_the_carrier_eV": {"DD-r²SCAN": 6.21, "HISS": 6.26}, "doubts_on_the_cross_section": "In HSE06 the capture releases over three times its relaxation energy, where one vibration gives far too little, and other routes usually take over. An attractive centre often captures much faster through its hydrogen-like states.", "direct_multiphonon_cross_section_at_300_K_cm²": {"HSE06": "under 1e-24", "DD-r²SCAN": "under 1e-24", "HISS": "under 1e-24", "r²SCAN": "under 1e-24"}, "in_HSE06": {"coupling_eV_per_u½Å": 0.0006, "coupling_taken_at": "S_O–Ti_Hf(+2)", "Sommerfeld_factor_at_300_K": 31.0}}, "hole_capture": {"reaction": "S_O–Ti_Hf(+2) + h⁺ → S_O–Ti_Hf(+3)", "centre": "repulsive", "energy_released_eV": {"HSE06": 1.0, "DD-r²SCAN": 1.41, "HISS": 1.44, "r²SCAN": 0.36}, "barrier_on_the_curves_eV": {"HSE06": 0.0, "DD-r²SCAN": 0.04, "HISS": 0.03, "r²SCAN": 0.08}, "Marcus's_barrier_eV": {"HSE06": 0.0, "DD-r²SCAN": 0.02, "HISS": 0.01, "r²SCAN": 0.09}, "emitted_light_eV": {"DD-r²SCAN": 0.37, "HISS": 0.32}, "absorbed_light_that_frees_the_carrier_eV": {"HSE06": 2.13, "DD-r²SCAN": 2.58, "HISS": 2.67, "r²SCAN": 1.35}, "doubts_on_the_cross_section": "The coupling along the line is very weak, as it is where symmetry forbids it, so other vibrations, or a band just past the edge, may carry the capture. A point charge overstates the repulsion of so heavy or weakly screened a carrier.", "direct_multiphonon_cross_section_at_300_K_cm²": {"HSE06": 8.3e-23, "DD-r²SCAN": 3.2e-23, "HISS": 4.4e-23, "r²SCAN": 3.5e-24}, "its_range_among_the_hybrids_in_decades": 0.4, "in_HSE06": {"coupling_eV_per_u½Å": 0.0006, "coupling_taken_at": "S_O–Ti_Hf(+3)", "Sommerfeld_factor_at_300_K": 6.9e-06, "coefficient_at_300_K_cm³_per_s": 5.5e-16, "cross_section_cm²": {"150 K": 2.6e-24, "450 K": 3.9e-22}, "its_activation_energy_near_300_K_eV": 0.11}}, "agreement_between_methods": {"the_level_lies": {"in the gap's lower half": "HSE06, DD-r²SCAN, HISS and r²SCAN"}, "the_lower_barrier_on_the_curves_is": {"the hole's": "HSE06, DD-r²SCAN, HISS and r²SCAN"}, "the_electron's_capture_is": {"inverted": "HSE06, DD-r²SCAN, HISS and r²SCAN"}, "the_hole's_capture_is": {"not inverted": "HSE06 and r²SCAN", "inverted": "DD-r²SCAN and HISS"}, "range_of_λ_among_the_hybrids_as_percent_of_its_mean": 10}, "atoms_in_HSE06": {"orbital_that_takes_the_carrier": "By Löwdin's projections at x = 0.5 and one k-point, which can make like atoms differ, it has 50% on S1 (mostly p), 9% on O9 (mostly p), 7% on O7 (mostly p) and 7% on O1 (mostly p), and 3% on the half of the atoms that is furthest from the defect.", "bonds_and_near_distances_that_change_most_Å_from_+3_to_+2": ["Hf1–S1 3.021 → 2.772", "Hf4–S1 3.101 → 3.226", "Hf2–S1 3.101 → 3.008", "Hf5–O1 2.312 → 2.227", "Hf6–O7 2.226 → 2.142", "O10–Hf7 2.303 → 2.230"], "columns": "atom | place at x = 0, in Å from the defect's middle | move to x = 1, in Å | moments at x = 0 and 1, in μB | Bader charges likewise", "nearest_atoms": ["Ti1 | -1.21 -0.57 0.67 | 0.05 -0.01 -0.04 | 0.00 0.00 | 2.33 2.31", "S1 | 0.87 -0.44 -0.48 | 0.01 0.20 0.06 | 0.50 0.00 | 0.48 0.02", "O1 | 0.77 -1.54 0.69 | 0.08 0.10 0.04 | 0.08 0.00 | -1.29 -1.26", "O2 | -2.49 0.56 1.49 | 0.03 0.00 -0.03 | 0.00 0.00 | -1.32 -1.33", "O3 | -1.92 -1.99 1.75 | 0.02 -0.02 -0.01 | 0.00 0.00 | -1.33 -1.35", "O4 | -0.11 0.23 2.11 | -0.01 -0.03 0.10 | 0.02 0.00 | -1.32 -1.33", "O5 | -1.55 -1.91 -0.79 | 0.01 -0.01 -0.01 | 0.02 0.00 | -1.35 -1.35", "O6 | -1.82 0.59 -1.00 | -0.01 -0.01 -0.03 | 0.00 0.00 | -1.39 -1.39", "Hf1 | 2.26 2.17 0.11 | -0.04 -0.05 0.01 | 0.04 0.00 | 2.72 2.70", "Hf2 | -0.49 1.77 -2.18 | 0.00 -0.01 -0.02 | 0.01 0.00 | 2.75 2.74", "O7 | 0.77 0.20 -2.71 | 0.03 0.10 -0.16 | 0.08 0.00 | -1.30 -1.34", "O8 | 1.28 2.65 -1.67 | -0.01 0.02 -0.01 | 0.01 0.00 | -1.37 -1.37", "O9 | 1.34 -2.48 -1.82 | 0.05 -0.08 -0.04 | 0.13 0.00 | -1.29 -1.35", "Hf3 | 2.56 -0.91 -2.54 | -0.09 0.00 0.03 | 0.01 0.00 | 2.77 2.76", "O10 | 2.70 0.62 1.46 | 0.06 0.00 0.05 | 0.02 0.00 | -1.40 -1.40", "Hf4 | 2.14 -3.22 0.04 | -0.02 0.04 0.00 | 0.01 0.00 | 2.78 2.78", "Hf5 | 1.64 -0.88 2.73 | 0.00 0.00 0.01 | 0.01 0.00 | 2.78 2.78", "Hf6 | 0.02 -0.53 -4.68 | 0.01 0.03 -0.02 | 0.00 0.00 | 2.78 2.78", "Hf7 | 3.87 1.66 3.15 | 0.00 -0.01 0.00 | 0.00 0.00 | 2.78 2.78"]}, "curves_in_HSE06": {"columns": "x | Q in u½Å | the cell's energy in eV above its own minimum, of S_O–Ti_Hf(+3) | of S_O–Ti_Hf(+2). Brackets mark a point that the curve leaves out, as one charge's electrons are changing their state there or before it, and a dash one that wasn't obtained.", "points": ["-1.76 | -4.91 | 2.594 | 6.472", "-1.31 | -3.64 | 1.407 | 4.590", "-0.87 | -2.42 | 0.609 | 3.012", "-0.43 | -1.20 | 0.147 | 1.754", "0.00 | 0.00 | 0.000 | 0.846", "0.25 | 0.70 | 0.047 | 0.474", "0.50 | 1.39 | 0.185 | 0.209", "0.75 | 2.09 | 0.410 | 0.052", "1.00 | 2.78 | 0.715 | 0.000", "1.41 | 3.92 | 1.364 | 0.139", "1.85 | 5.14 | (1.944) | 0.602", "2.29 | 6.37 | – | 1.408", "2.74 | 7.63 | – | 2.616"]}, "host_crystal": {"primitive_cell_Å": ["5.1136 0.0000 -0.0068", "0.0000 5.1816 0.0000", "-0.8647 0.0000 5.2237"], "supercell_matrix": [[-1, 2, -1], [1, 2, 1], [2, -1, -1]], "nearest_image_Å": 12.4, "means_over_directions_in_r²SCAN": {"optical_permittivity": 4.55, "static_permittivity": 17.6, "mean_longitudinal_optical_phonon_meV": 83}, "masses_of_one_band_and_valley_in_HSE06": {"electron": {"density_of_states": 1.6, "harmonic_mean": 1.3}, "hole": {"density_of_states": 3.1, "harmonic_mean": 2.7}}}, "notes_on_the_results": {"notes_with_values_in_HSE06_unless_they_name_another_method": ["This S_O–Ti_Hf(+3) lies 0.04 eV above the lowest that was found at that charge. The level between the two charges' lowest states is at 1.04 eV from the valence band's edge.", "In S_O–Ti_Hf(+3), S has left its site.", "S_O–Ti_Hf(+3) is never the lowest charge (a negative U), by at least 0.85 eV: +4 and +2 are equal at 1.89 eV from the valence band's edge.", "In S_O–Ti_Hf(+2), S has left its site.", "When the lowest S_O–Ti_Hf(+3) was given an electron, it relaxed to a state 0.06 eV above the lowest S_O–Ti_Hf(+2)."]}, "run_times": ["HSE06 relaxation and search for lower electronic states in our DFT code, 4 runs (144 atoms): 32 to 43 s each on one H100.", "HSE06 in our DFT code: both charges' relaxations, the points of both curves, and the searches for lower electronic states (144 atoms): 282 s on one H100.", "HSE06 relaxation of the perfect supercell, and band edges in the primitive cell, in our DFT code (144 atoms): 19 s on one H200.", "HSE06 electron–phonon couplings with the band edges in our DFT code (144 atoms): 161 s on one H100.", "DD-r²SCAN in our DFT code: both charges' relaxations, the points of both curves, and the searches for lower electronic states (144 atoms): 302 s on one H100.", "DD-r²SCAN relaxation of the perfect supercell, and band edges in the primitive cell, in our DFT code (144 atoms): 17 s on one H200.", "HISS in our DFT code: both charges' relaxations, the points of both curves, and the searches for lower electronic states (144 atoms): 435 s on one H100.", "HISS relaxation of the perfect supercell, and band edges in the primitive cell, in our DFT code (144 atoms): 49 s on one H200.", "r²SCAN in our DFT code: both charges' relaxations, the points of both curves, and the searches for lower electronic states (144 atoms): 1,325 s on 32 vCPUs (AMD EPYC 9755).", "r²SCAN relaxation of the perfect supercell, and band edges in the primitive cell, in our DFT code (144 atoms): 20 s on 32 vCPUs (AMD EPYC)."]}